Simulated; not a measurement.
{"series": "Permittivity and gap: perovskite ATiO₃ with 1 Ga for Ti and 1 interstitial H in 8 formula units, in the lowest arrangement found, stress-free", "what_changes": "A", "about": "These values are gathered from the members' own records, and the series may have further members that aren't given here. A pair of members is compared in the methods that have both. The methods disagree on it if two put it in opposite orders, each by more than any stated margin, and it's otherwise too close to tell if one is within that margin. Signs are counted likewise. A percentage is null where the mean size is within the margin. Agreement between methods doesn't show that they're right.", "quantities": [{"quantity": "1000 over the mean static permittivity"}, {"quantity": "the permittivity between fields of ±1 MV/cm along the most polarisable axis", "methods_and_checks": ["DFT in VASP at 0 K, in small ordered cells, from structures that the learned potential PET-MAD proposed. Each functional has its own relaxations. Of the checks against measurements that bear on such cells, r²SCAN+rVV10 passed none and missed 1, as the members' records say. A doped cell is one arrangement in one shape of cell, either of which can decide the sign of a change."], "agreement": {"margin": 4.5, "all methods": {"on_each_pair's_order": {"agree": 1, "disagree": 2}}}}, {"quantity": "the gap, in eV", "methods_and_checks": ["DFT in VASP at 0 K, in small ordered cells, from structures that the learned potential PET-MAD proposed. Each functional has its own relaxations, but for the hybrids and any G₀W₀, which are on the r²SCAN+rVV10 structures. Of the checks against measurements that bear on such cells, HSE06 passed 1 and missed none, as the members' records say. A doped cell is one arrangement in one shape of cell, either of which can decide the sign of a change."], "agreement": {"margin": 0.02, "all methods": {"on_each_pair's_order": {"agree": 3, "disagree": 0}}}}]}